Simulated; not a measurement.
{"formula": "ScFe4Si2", "space_group": "Pnnm", "property": "magnetocrystalline anisotropy and orbital moments", "method": {"name": "r²SCAN with spin–orbit coupling, in the projected form, by second variation, summed by tetrahedra, without the spins' canting", "program": "dft", "known_error": "On 20 ferromagnetic metals in our tests, given their measured structures and orders, it had the measured easy direction for 16 and the anisotropy constant within a factor of two for 10, but another order can reverse its sign. r²SCAN has no unique form for spins that can tilt. On 60 random magnets with small cells, in the DFT code but with smearing, older PAW data and coarser k-meshes, the spin–orbit part in its multicollinear form, which we trust less, differed from the projected form's by a median of 21%, and had the other sign for 6."}, "notes": ["In the calculated order, spins are opposed in all of the Fe2–Fe2 pairs at 2.43 Å and in none of the Fe1–Fe2 pairs at 2.46 Å. An element's sites are numbered as they come in the structure. The real crystal's pattern can be another.", "Spin–orbit coupling is added to the collinear state by second variation. In r²SCAN the spin moments within atomic spheres are Fe1 ±2.43, Fe2 ±2.11, Si ±0.03 μB.", "The remaining notes are on the crystal's structure and ground state.", "r²SCAN puts the magnetic metals Cr, Fe and Co too low in energy beside many of their compounds, so one that has been made can seem unstable, most of all where that element is among its competing phases.", "r²SCAN can give a metal moments that are too large, or that the real one lacks, and can choose the wrong order."], "values": {"anisotropy_constant_MJ_per_m3": 0.32, "anisotropy_energy_meV_per_magnetic_atom": 0.047, "easy_axis": "a", "hard_axis": "c", "direction_is_clear_of_the_k_point_error": true, "orbital_moments_μB": {"spins along a": {"Fe1": 0.046, "Fe2": 0.043, "Si": -0.001}, "spins along b": {"Fe1": 0.047, "Fe2": 0.042, "Si": -0.003}}}, "structure": {"cell": {"a": 6.451, "b": 7.337, "c": 3.899}, "sites": [["Sc", "2a", 0, 0, 0], ["Fe", "4g", 0.1512, 0.3887, 0], ["Fe", "4g", 0.423, 0.151, 0], ["Si", "4g", 0.2641, 0.6971, 0]], "relaxed_in": "r²SCAN", "starting_structure": "a calculated one from the Materials Project"}, "ground_state": {"method": "r²SCAN", "program": "dft", "energy_above_hull_meV_per_atom": 20, "magnetic_order": "antiferromagnetic"}, "notes_on_the_results": {"notes": ["The easiest direction is a. Spins along b cost 0.047 meV per magnetic atom more, and along c, the hardest, 0.070. The barrier between the first two is K = 0.323 MJ/m³, to within about 0.059 from the k-points and how they are summed.", "In meV per magnetic atom, the energy along b less that along a is made of −0.017 from spin–orbit coupling in second variation with smearing, +0.000 from removing the smearing and +0.064 from the dipolar fields between the atoms (without a sample's shape). Half the change in each element's spin–orbit energy is Sc +0.001, Fe −0.016, Si +0.000. That splits what two elements cause together equally between them, and would add up to the first part if second order were exact.", "Orbital moments are means over a site's atoms, projected on orthogonalised (Löwdin) atomic orbitals, in second variation, and positive where parallel to the atom's spin.", "The dipolar part is summed over the spin density of the run without spin–orbit coupling. It leaves out each atom's field on itself, taking an atom to be all the points that lie nearest to it. With touching spheres as the atoms, it would be +0.063 meV per magnetic atom, in place of +0.064.", "In its projected form, r²SCAN sees the spin density only along the direction that is being tested, so a tilt of the spins away from that direction has no exchange field. Symmetry lets the spins cant when they lie along some of these directions. The projected form leaves out the energy of that canting, which can exceed the whole anisotropy, and reverse its sign.", "The finest k-mesh has 6,750 points. The directions' energies are summed on it by tetrahedra, which have no smearing but converge more slowly with the k-mesh. The density, the spin and orbital moments and the elements' shares have a Gaussian smearing of 0.1 eV. The PAW data and the cutoff, of 561 eV, are the defaults of the DFT code.", "The anisotropy is for 0 K, and includes the dipolar energy. We haven't tested the orbital moments against measurements. The anisotropy belongs to the distorted crystal, and can be quite different in space group P4_2/mnm, with which the relaxation began.", "The remaining notes are on the crystal's structure and ground state.", "The crystal's relaxation began in space group P4_2/mnm with 14 atoms in the primitive cell, and didn't keep that symmetry."]}, "run_times": {"this_property": ["r²SCAN single point (14 atoms, 250 k-points, spin-polarised): 39 s on 8 vCPUs (Intel Xeon).", "NumPy and SciPy, dipolar sum over the spin density: 6 s on 8 vCPUs (Intel Xeon).", "r²SCAN single point with force-theorem magnetic anisotropy, continued from the converged state, 2 runs (14 atoms, 250 k-points, spin-polarised): 6.0 min (2,000-point k-mesh for the non-self-consistent bands) and 14 min (6,750-point k-mesh for the non-self-consistent bands) on 8 vCPUs (Intel Xeon).", "Together these used 2.7 vCPU-hours."]}}